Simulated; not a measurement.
{"material": "amorphous SiO₂/largely crystalline HfO₂ with an oxide layer of 75% Ta and 25% Mo", "family": "dipole layers between amorphous silica and largely crystalline hafnia", "design": {"dopant": "Mo", "codopant": "Ta", "share": 75}, "added_cations_1e14_per_cm2": {"Mo": 1.81, "Ta": 5.44}, "method": "Learned potentials made this structure. NEP89 quenched the two films, and PET-MAD relaxed them, and then, with every mass set to 25 u, melted the middle of the stack at 5000 K, held it at 3200 K for 4.5 ps, cooled it to 1400 K in 9 ps and then to 100 K, and relaxed it. r²SCAN at 500 eV (PAW, Γ point, dipole correction) then relaxed it for up to 12 steps, towards 0.12 eV/Å. Atoms tagged 0 stayed where the potentials put them, and those tagged 2 moved as one body. The undoped stacks' and crystalline oxides' values were calculated beforehand in the DFT code, with the same PAW files. A threshold shift is the vacuum step of a blank, which is the same stack with a layer of HfO₂, less this stack's.", "check_against_measurements": "This method missed its check: for six elements, differences between mean shifts were 0.32 V off, where 0.25 was allowed and predicting no change gives 0.44. That supports a large change's direction, and not its size. The other quantities are unchecked. No measured shift was compared for Mo.", "limits": "There is no silicon channel, gate metal or fixed charge, and the layer was put at the interface by hand. The potentials have no explicit long-range electrostatics. PET-MAD's energies favour large dipoles more than r²SCAN's do, so it probably exaggerates differences between layers. The slab's free faces can set its gap. The melt's height is fixed by an assumed volume for each oxide, which the added thickness mostly repeats.", "note": "This is one small glass. Its step scatters from glass to glass by 0.6 to 1.2 V, depending on the layer, so only the mean of many is a prediction. A state's shares are as the DFT code divides it among the atoms, and another division would give other shares.", "zero_of_the_shifts": "The blank only adds HfO₂ to HfO₂, which should shift nothing, yet its vacuum step lies 0.26 ± 0.05 V from that of the stack with no layer, for an unknown cause. So the zero of these shifts is unsure by about that much, and those from the blank were mostly more negative than the measured ones.", "threshold_shift_of_all_cells_V": {"mean": -0.332, "standard_error": 0.071, "cells": 123, "mean_from_the_stack_with_no_layer": -0.061}, "r2SCAN": {"vacuum_step_hafnia_less_silica_eV": -1.499, "slab_gap_eV": 2.855, "highest_filled_state_shares": {"Si": 0.0, "O": 0.95, "Hf": 0.03, "Ta": 0.01, "Mo": 0.0}, "lowest_empty_state_shares": {"Si": 0.01, "O": 0.4, "Hf": 0.01, "Ta": 0.06, "Mo": 0.52}, "threshold_shift_V": -0.296, "largest_force_left_eV_per_angstrom": 0.079, "dopants": {"Mo": {"effective_coordination_number": 4.04, "oxygen_bond_angstrom": 1.795, "share_of_its_oxygens_on_Si": 0.33, "share_of_its_oxygens_on_Hf": 0.11}, "Ta": {"effective_coordination_number": 4.74, "oxygen_bond_angstrom": 1.923, "share_of_its_oxygens_on_Si": 0.15, "share_of_its_oxygens_on_Hf": 0.63}}, "Si_O_Si_bridges": 44, "oxygens_on_one_Si": 8, "O_O_bonds": 0}, "structure_from_the_learned_potentials": {"cell_angstrom": [10.5, 10.5, 30.0], "elements": "Si O O Si O O Si O O O O O O O O O O O Si Si O Si O O O O Si Si O O Si O O Si Si O Si O Si Si O O O O Si Si O O O O O O O Si Si O O O Si Si Si O O Si O O O Si O O O Si O O O O Hf O O O O Hf O O O O Hf O O O O O O Hf O Hf O O Hf O O O O Hf Hf Hf Hf Hf O Hf Hf Hf Hf O Hf Hf Hf O Hf O O O O Hf O Hf O O O O O O O O O O Hf O O Hf O Hf O O O Ta Ta O O O O O O Mo O O O O Ta O O O O Ta O O Mo Ta O Ta O O O", "tags": "00100110100011011001000010011011101100100111100001101101110010010111010111121121111211222212122221221222112121112122112211122111221212221122211211111111111111111111111111111", "positions_angstrom": [[9.808, 4.388, 6.072], [6.827, 3.411, 7.866], [2.128, 7.298, 11.502], [0.954, 9.727, 6.52], [6.502, 7.398, 5.524], [4.861, 6.973, 9.994], [2.981, 4.485, 9.202], [2.878, 5.903, 8.428], [8.51, 7.858, 9.809], [0.759, 0.532, 5.534], [5.803, 4.938, 6.076], [9.678, 7.114, 7.528], [6.886, 5.974, 13.986], [3.224, 1.617, 12.152], [9.866, 4.404, 7.687], [2.849, 8.289, 9.127], [0.904, 1.355, 10.977], [4.779, 7.23, 7.361], [6.358, 0.833, 6.508], [7.512, 9.952, 12.877], [8.28, 4.0, 5.678], [10.03, 7.358, 5.964], [0.396, 3.266, 5.579], [7.738, 0.859, 7.406], [6.069, 4.782, 10.166], [0.888, 8.255, 5.838], [6.811, 3.658, 6.27], [9.294, 9.184, 10.392], [2.582, 9.839, 11.195], [4.859, 0.7, 7.224], [0.003, 4.225, 9.139], [5.03, 5.928, 12.371], [6.881, 3.384, 12.792], [3.263, 0.778, 7.658], [5.886, 3.485, 9.206], [3.434, 4.795, 10.739], [3.914, 7.117, 8.704], [10.159, 9.804, 7.542], [7.168, 2.13, 11.744], [6.037, 6.415, 6.719], [4.265, 3.652, 8.685], [0.286, 3.639, 12.101], [6.433, 2.34, 10.271], [1.566, 3.758, 9.059], [4.85, 5.595, 10.84], [0.844, 1.93, 6.384], [7.196, 6.24, 7.878], [6.655, 10.052, 5.527], [10.175, 5.834, 5.398], [4.718, 1.488, 14.944], [10.424, 5.458, 10.224], [2.39, 1.992, 6.947], [0.374, 8.848, 10.269], [2.466, 0.89, 10.836], [7.415, 8.677, 5.921], [8.657, 9.401, 11.854], [9.681, 3.012, 9.811], [3.088, 1.044, 9.311], [9.21, 0.554, 8.053], [8.287, 7.394, 8.296], [10.188, 2.401, 11.22], [6.299, 2.237, 5.663], [8.869, 8.301, 5.276], [1.961, 8.522, 10.479], [10.222, 1.77, 7.584], [8.792, 1.887, 11.837], [6.626, 0.695, 12.271], [7.711, 4.686, 13.373], [7.6, 8.695, 7.563], [8.983, 0.093, 9.594], [2.43, 9.941, 7.188], [10.234, 5.171, 11.846], [6.328, 3.078, 17.54], [1.262, 5.314, 18.866], [6.207, 5.497, 21.05], [6.294, 8.975, 24.712], [6.448, 9.469, 19.022], [9.904, 6.098, 16.737], [2.796, 8.978, 24.714], [9.783, 0.017, 21.086], [2.457, 7.884, 20.631], [9.741, 9.328, 19.264], [4.488, 3.423, 19.414], [4.541, 6.572, 22.71], [3.117, 5.261, 17.127], [8.37, 8.708, 17.944], [4.539, 2.574, 24.286], [9.792, 6.536, 24.671], [1.043, 9.297, 22.901], [2.793, 3.723, 24.724], [5.741, 8.32, 17.444], [6.29, 1.282, 24.657], [2.46, 2.629, 20.264], [2.793, 10.412, 23.181], [1.035, 1.326, 22.701], [6.295, 10.413, 23.184], [4.539, 1.322, 22.7], [7.085, 8.098, 20.259], [9.794, 10.416, 23.187], [9.794, 8.98, 24.719], [9.854, 5.359, 21.164], [4.544, 9.295, 22.895], [8.043, 1.326, 22.705], [4.544, 7.828, 24.291], [0.888, 1.492, 20.586], [8.122, 1.527, 20.653], [1.04, 2.574, 24.291], [2.67, 3.742, 18.46], [6.288, 3.723, 24.714], [0.976, 6.45, 20.532], [8.151, 6.473, 20.64], [1.422, 6.537, 17.209], [8.046, 7.829, 24.291], [6.635, 0.261, 16.683], [6.291, 5.163, 23.19], [2.791, 5.164, 23.196], [4.345, 6.857, 20.679], [6.686, 5.75, 16.944], [1.043, 7.83, 24.296], [9.791, 1.284, 24.661], [5.006, 5.891, 18.954], [3.556, 2.386, 17.107], [6.191, 0.316, 21.01], [9.793, 5.166, 23.197], [8.046, 6.574, 22.709], [2.692, 9.234, 19.12], [9.783, 2.563, 20.393], [7.97, 5.13, 19.157], [8.044, 4.048, 22.904], [8.047, 9.297, 22.898], [2.856, 5.481, 21.072], [2.793, 6.535, 24.667], [8.117, 0.3, 19.125], [2.789, 1.281, 24.652], [1.042, 4.05, 22.909], [6.296, 6.533, 24.661], [8.302, 9.733, 16.134], [9.792, 7.762, 20.492], [4.538, 4.046, 22.899], [8.041, 2.577, 24.291], [9.79, 3.725, 24.723], [4.486, 1.618, 20.542], [2.945, 0.189, 20.842], [1.039, 6.577, 22.713], [2.671, 10.284, 17.269], [1.293, 0.932, 16.887], [4.8, 6.777, 17.183], [6.398, 8.748, 13.13], [3.238, 3.658, 14.084], [5.004, 0.726, 18.715], [1.738, 6.883, 15.146], [8.165, 7.847, 15.39], [0.412, 6.162, 12.913], [1.728, 7.472, 13.433], [1.094, 2.532, 17.813], [6.657, 2.879, 20.345], [3.172, 7.701, 17.697], [8.636, 5.171, 12.132], [5.338, 7.278, 13.62], [8.188, 10.37, 14.257], [0.871, 8.075, 18.524], [1.854, 1.402, 15.002], [10.137, 0.069, 16.584], [5.294, 1.635, 17.022], [0.905, 8.924, 13.527], [4.77, 6.76, 15.314], [3.271, 1.995, 14.008], [6.294, 4.328, 19.138], [0.895, 0.136, 19.026], [8.238, 6.059, 15.903], [3.59, 8.001, 13.445], [8.589, 4.502, 14.746], [4.594, 8.689, 19.743]]}, "structure_after_r2SCAN": {"cell_angstrom": [10.5, 10.5, 30.0], "elements": "Si O O Si O O Si O O O O O O O O O O O Si Si O Si O O O O Si Si O O Si O O Si Si O Si O Si Si O O O O Si Si O O O O O O O Si Si O O O Si Si Si O O Si O O O Si O O O Si O O O O Hf O O O O Hf O O O O Hf O O O O O O Hf O Hf O O Hf O O O O Hf Hf Hf Hf Hf O Hf Hf Hf Hf O Hf Hf Hf O Hf O O O O Hf O Hf O O O O O O O O O O Hf O O Hf O Hf O O O Ta Ta O O O O O O Mo O O O O Ta O O O O Ta O O Mo Ta O Ta O O O", "tags": "00100110100011011001000010011011101100100111100001101101110010010111010111121121111211222212122221221222112121112122112211122111221212221122211211111111111111111111111111111", "positions_angstrom": [[9.808, 4.388, 6.072], [6.827, 3.411, 7.866], [2.169, 7.267, 11.458], [0.954, 9.727, 6.52], [6.502, 7.398, 5.524], [4.851, 6.93, 9.996], [2.971, 4.474, 9.178], [2.878, 5.903, 8.428], [8.52, 7.845, 9.806], [0.759, 0.532, 5.534], [5.803, 4.938, 6.076], [9.678, 7.114, 7.528], [6.979, 5.902, 13.846], [3.366, 1.542, 12.107], [9.866, 4.404, 7.687], [2.869, 8.3, 9.112], [0.973, 1.354, 10.983], [4.779, 7.23, 7.361], [6.358, 0.833, 6.508], [7.567, 9.884, 12.864], [8.28, 4.0, 5.678], [10.03, 7.358, 5.964], [0.396, 3.266, 5.579], [7.738, 0.859, 7.406], [6.056, 4.735, 10.182], [0.888, 8.255, 5.838], [6.811, 3.658, 6.27], [9.32, 9.164, 10.377], [2.597, 9.81, 11.196], [4.859, 0.7, 7.224], [0.033, 4.207, 9.117], [4.995, 5.836, 12.366], [6.908, 3.319, 12.708], [3.263, 0.778, 7.658], [5.887, 3.455, 9.204], [3.397, 4.765, 10.723], [3.914, 7.117, 8.704], [10.159, 9.804, 7.542], [7.222, 2.057, 11.686], [6.037, 6.415, 6.719], [4.265, 3.652, 8.685], [0.342, 3.638, 12.077], [6.46, 2.283, 10.227], [1.582, 3.72, 8.987], [4.822, 5.546, 10.831], [0.844, 1.93, 6.384], [7.196, 6.24, 7.878], [6.655, 10.052, 5.527], [10.175, 5.834, 5.398], [4.957, 1.171, 14.832], [10.512, 5.451, 10.18], [2.39, 1.992, 6.947], [0.396, 8.828, 10.241], [2.522, 0.86, 10.832], [7.415, 8.677, 5.921], [8.725, 9.353, 11.853], [9.726, 2.999, 9.808], [3.121, 1.024, 9.306], [9.21, 0.554, 8.053], [8.287, 7.394, 8.296], [10.245, 2.389, 11.215], [6.299, 2.237, 5.663], [8.869, 8.301, 5.276], [1.978, 8.506, 10.463], [10.222, 1.77, 7.584], [8.85, 1.848, 11.81], [6.696, 0.622, 12.228], [7.769, 4.617, 13.227], [7.6, 8.695, 7.563], [8.992, 0.076, 9.59], [2.43, 9.941, 7.188], [10.28, 5.159, 11.792], [6.512, 2.673, 17.449], [1.491, 4.894, 18.696], [6.475, 4.96, 20.922], [6.542, 8.458, 24.557], [6.656, 9.024, 18.908], [10.164, 5.764, 16.594], [3.044, 8.461, 24.559], [10.029, -0.494, 20.914], [2.658, 7.396, 20.442], [9.995, 8.854, 19.051], [4.699, 2.961, 19.306], [4.788, 6.055, 22.554], [3.393, 4.823, 16.988], [8.599, 8.269, 17.738], [4.786, 2.057, 24.131], [10.04, 6.019, 24.516], [1.29, 8.78, 22.746], [3.04, 3.206, 24.568], [5.913, 7.929, 17.34], [6.538, 0.764, 24.502], [2.699, 2.157, 20.153], [3.04, 9.895, 23.025], [1.282, 0.81, 22.546], [6.542, 9.896, 23.029], [4.786, 0.805, 22.545], [7.315, 7.585, 20.076], [10.041, 9.899, 23.032], [10.042, 8.463, 24.563], [10.083, 4.855, 21.001], [4.791, 8.778, 22.74], [8.29, 0.808, 22.549], [4.792, 7.311, 24.135], [1.128, 1.018, 20.443], [8.374, 1.009, 20.509], [1.288, 2.057, 24.136], [2.895, 3.33, 18.354], [6.535, 3.206, 24.558], [1.211, 5.933, 20.403], [8.404, 5.987, 20.458], [1.704, 6.147, 17.05], [8.293, 7.312, 24.136], [6.836, -0.129, 16.614], [6.538, 4.646, 23.034], [3.039, 4.647, 23.041], [4.542, 6.419, 20.524], [6.921, 5.525, 16.684], [1.291, 7.314, 24.14], [10.038, 0.767, 24.506], [5.264, 5.434, 18.844], [3.716, 1.928, 17.006], [6.453, -0.212, 20.857], [10.04, 4.649, 23.042], [8.294, 6.058, 22.553], [2.928, 8.795, 18.951], [10.008, 2.075, 20.296], [8.146, 4.679, 18.939], [8.291, 3.532, 22.748], [8.294, 8.78, 22.743], [3.096, 4.981, 20.9], [3.04, 6.018, 24.512], [8.366, -0.165, 18.948], [3.036, 0.764, 24.496], [1.289, 3.533, 22.754], [6.543, 6.016, 24.506], [8.572, 9.46, 16.012], [10.042, 7.244, 20.237], [4.786, 3.529, 22.743], [8.288, 2.06, 24.135], [10.038, 3.208, 24.568], [4.693, 1.149, 20.418], [3.157, -0.286, 20.725], [1.286, 6.06, 22.558], [2.94, 9.852, 17.125], [1.579, 0.557, 16.807], [5.08, 6.327, 17.05], [6.463, 8.684, 13.126], [3.447, 3.408, 14.186], [5.202, 0.29, 18.607], [1.918, 6.626, 15.032], [8.548, 7.639, 15.151], [0.412, 6.176, 12.856], [1.825, 7.394, 13.392], [1.306, 2.136, 17.763], [6.854, 2.349, 20.31], [3.427, 7.222, 17.655], [8.667, 5.107, 11.971], [5.416, 7.178, 13.579], [8.266, 10.284, 14.237], [1.108, 7.722, 18.26], [2.072, 1.074, 14.903], [10.411, -0.269, 16.461], [5.503, 1.226, 16.915], [1.014, 8.836, 13.632], [4.812, 6.533, 15.202], [3.481, 1.755, 13.983], [6.501, 3.833, 19.164], [1.148, -0.288, 18.859], [8.523, 5.873, 15.744], [3.665, 7.942, 13.403], [8.736, 4.374, 14.529], [4.815, 8.258, 19.66]]}, "run_times": ["melt and quench of 2 cells with the learned potential PET-MAD, 64 runs (173 atoms): 2,261 to 5,002 s each on 4 vCPUs (AMD EPYC, Intel Xeon).", "r²SCAN relaxation, 128 runs (173 atoms): 143 to 1,154 s each on 16 vCPUs (AMD EPYC, Intel Xeon).", "HSE06 single point, 4 runs (173 atoms): 465 to 1,065 s each on 16 vCPUs (AMD EPYC, Intel Xeon)."]}